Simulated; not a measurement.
{"property": "adsorption energy", "adsorbate": "MoO2Cl2", "adsorbate_name": "dichlorodioxomolybdenum", "adsorbate_formula": "Cl2MoO2", "surface": "bare Pd(111)", "series": ["Adsorption of compounds of Mo on bare Pd(111), changing the ligands", "Adsorption of MoO2Cl2 on the close-packed faces of bare metals, changing the metal"], "definition": "The energy of the slab with one adsorbate, less those of the relaxed clean slab and the free adsorbate, so that a negative one means binding. It has no zero-point, thermal or spin–orbit term.", "method": "Plane-wave PAW DFT, with a dipole correction and Gaussian smearing of 0.2 eV, extrapolated to none. r²SCAN+rVV10 relaxed the slabs at a cutoff of 570 eV with a shifted 2×2 mesh, and their energies are single points with a shifted 3×3 mesh. rev-vdW-DF2 and vdW-DF2 each relaxed the lowest structure and its references again, with no search of its own (so a looser form may be lower in it) and with the slab scaled to its own lattice, at 510 eV (570 for vdW-DF2). The free adsorbate is in a box, at Γ with 0.01 eV of smearing. The DFT code's cutoffs are the middle of a smooth edge, and its single points have its search for lower electronic states. The slab's runs have no spin, though r²SCAN+rVV10 would lower the clean one's free energy at this smearing by 0.43 eV by making it magnetic, which is probably an artefact.", "slab": "The slab was cut from the bulk crystal, with 4 atomic layers. The lowest 2 are held at the bulk's places. Its cell has 64 Pd, and one adsorbate on one side, which is 0.95 per nm².", "search": "The learned potential PET-MAD with D3 and another learned potential proposed poses from 208 starts and 48 further moves. DFT took a few steps in 20 trials, and went on to relax 11. The search was for the whole molecule, and didn't look for its reactions, whose products may lie much lower. Whichever whole structure was lowest was relaxed further, with a tolerance of 0.005 eV/Å, and 1 that then reacted was dropped, with any similar ones. Starts were put in contact, so a barrier may lie between the gas and a structure here.", "known_errors": "Against 16 measured energies of NH₃ and small organic molecules on Cu, Ag, Au and Pt, r²SCAN+rVV10 failed our check. It missed them by 0.22 eV on average (31% of their mean), always binding too strongly, and changes between like cases by 0.22 eV (42%). The other methods' errors in the energies were 11% in rev-vdW-DF2, 34% in vdW-DF2 and 55% in RPBE (4 cases). None of those adsorbates had Cl or Mo. Against the RPA on its own structures, on Cu, Ru, Mo and TiN, r²SCAN+rVV10 bound molecules more strongly by 0.42 eV on average (44%, in 38 cases), and atoms and radicals by 0.45 eV (12%, in 17). rev-vdW-DF2 did so by 21% and 13%. In 70 random cases, two searches that were at least as thorough as this one differed by over 0.05 eV in five (by up to 1.2 eV, or about 50%), and in a sixth only one of them found a minimum with the molecule whole. So a lower structure is missed in a few per cent or more. In 25 cases, 1.3 to 2 times the area moved the energy by 0.02 eV on average (1%), and 0.19 at most. On ten metallic faces two more held layers moved CO's and O's energies by 0.06 eV on average (2%), and by 0.13 at most.", "adsorption_energy_eV": {"r²SCAN+rVV10": -1.73, "rev-vdW-DF2": -1.27, "vdW-DF2": -0.73}, "agreement": "The 3 functionals agree on the sign. They span 1.00 eV, or 58% of r²SCAN+rVV10's value.", "lower_product_from_another_start": {"about": "So in r²SCAN+rVV10 the whole adsorbate is at best metastable. The barrier to this wasn't calculated and may be high, and other products may lie lower.", "binding": "It is split into ClMoO2 (bonded to the surface's Pd) and Cl (bonded to the surface's Pd). Within the adsorbate 1 Mo–Cl bond opened.", "energy_from_the_same_zero_eV": {"r²SCAN+rVV10": -2.31, "rev-vdW-DF2": -1.82, "vdW-DF2": -1.1}}, "log10_of_the_desorption_rate_per_s": {"about": "Only an estimate, which takes the binding energy for the barrier. Its prefactor of 1e16 per second is assumed, and could be off by two or three powers of ten. Each 0.1 eV of error in the energy is about another, and r²SCAN+rVV10 mostly binds too strongly, so the true rate is probably higher, and may lie outside the range. A reaction may come first.", "150 °C": {"r²SCAN+rVV10": -5, "range_over_the_functionals": [-5, 7]}, "300 °C": {"r²SCAN+rVV10": 1, "range_over_the_functionals": [1, 10]}}, "in_r²SCAN+rVV10": {"geometry": {"about": "A bond here is a distance within 0.4 Å of the sum of two covalent radii, or 0.3 Å with H.", "binding": "Its Mo is bonded to 1 Pd of the surface; 2 of its O are each bonded to 1 Pd of the surface; 1 of its Cl is bonded to 3 Pd of the surface.", "bonds_to_the_surface": {"adsorbate Mo (which had bonds to 2 Cl and 2 O) to surface Pd": {"ang": [2.58], "bond_index_ICOBI": [0.46]}, "adsorbate O (which had bonds to 1 Mo) to surface Pd": {"ang": [2.18, 2.18], "bond_index_ICOBI": [0.2, 0.2]}, "adsorbate Cl (which had bonds to 1 Mo) to surface Pd": {"ang": [2.6, 2.62, 2.62], "bond_index_ICOBI": [0.12, 0.15, 0.15]}}, "height_of_its_lowest_Cl_over_the_outermost_Pd_ang": 2.05, "its_most_changed_bonds_free_and_adsorbed_ang": {"Mo–Cl": [[2.249, 2.609], [2.249, 2.285]], "Mo–O": [[1.675, 1.725], [1.675, 1.725]]}, "largest_move_in_the_slab_but_for_H_ang": {"Pd": 0.09}, "shortest_distance_to_its_periodic_images_ang": 7.2}, "parts_of_the_energy_eV": {"straining_the_slab": 0.09, "straining_the_adsorbate": 1.68, "joining_the_two_in_those_shapes": -3.5}, "rVV10's_term_within_the_whole_eV": -0.6, "bader_charges_e": {"net_on_the_adsorbate's_atoms": -0.43, "at_its_closest_bonds_before_and_after": {"adsorbate Mo (which had bonds to 2 Cl and 2 O)": [2.46, 2.21], "adsorbate O (which had bonds to 1 Mo)": [-0.75, -0.83], "adsorbate Cl (which had bonds to 1 Mo)": [-0.48, -0.49], "surface Pd": [-0.03, -0.12]}}, "dipole_of_the_free_adsorbate_debye": 1.22, "work_function_clean_and_covered_eV": [5.33, 5.76], "d_band_centre_of_the_clean_site_from_the_fermi_level_eV": {"Pd": -1.82}, "vibrations": {"about": "Harmonic and unscaled. The slab is fixed but for atoms bonded to the adsorbate (unless 6.5 or more times as heavy as their partner), so some modes are partly the slab's. The zero-point change is with all of it fixed. The adsorbed list has only modes with over 12% of their kinetic energy on the adsorbate. Modes against the surface are rough, and those under 100 cm⁻¹ aren't listed.", "free_per_cm": [1036, 1007, 458, 440, 344, 240, 207, 177, 117], "adsorbed_per_cm": [881, 838, 393, 324, 296, 276, 212, 195, 166, 135, 126, 120, 110], "change_of_zero_point_energy_on_adsorption_eV": -0.01}, "other_relaxed_structures": [{"binding": "Its Mo is bonded to 2 Pd of the surface; 2 of its Cl are each bonded to 1 Pd of the surface.", "closest_bonds": ["adsorbate Mo (which had bonds to 2 Cl and 2 O) to surface Pd, 2.55 Å", "adsorbate Cl (which had bonds to 1 Mo) to surface Pd, 2.35 Å"], "energy_from_the_same_zero_eV": -1.71}, {"binding": "Its Mo is bonded to 1 Pd of the surface; 1 of its Cl is bonded to 1 Pd of the surface; 2 of its O are each bonded to 1 Pd of the surface.", "closest_bonds": ["adsorbate Mo (which had bonds to 2 Cl and 2 O) to surface Pd, 2.79 Å", "adsorbate Cl (which had bonds to 1 Mo) to surface Pd, 2.40 Å"], "energy_from_the_same_zero_eV": -1.7}], "structure": {"about": "In Å, from the slab's nearest atom, with z along the outward normal.", "cell_ang": [[11.004, 0.0, 0.0], [-5.502, 9.529, 0.0], [0.0, 0.0, 28.0]], "adsorbate": ["Mo 1.89 0.56 2.27", "O 0.31 -0.13 2.16", "O 1.69 2.27 2.16", "Cl 4.14 -0.74 2.00", "Cl 2.41 0.25 4.47"], "nearest_atoms_of_the_slab": ["Pd 0.00 0.00 0.00", "Pd 1.43 2.47 0.00", "Pd 2.80 0.03 -0.09", "Pd 4.18 -2.40 -0.02", "Pd 5.60 0.05 -0.02", "Pd 1.42 -2.39 -0.08", "Pd 4.21 2.44 -0.08", "Pd -1.33 -2.38 -0.06", "Pd 2.82 4.81 -0.06", "Pd -2.70 0.03 -0.05", "Pd 0.05 4.80 -0.05", "Pd -1.34 2.42 -0.06", "Pd 6.94 -2.36 -0.06"]}}, "as_the_other_functionals_relaxed_it": {"rev-vdW-DF2": {"lattice_longer_by_percent": 0.6, "binding": "Its Mo is bonded to 1 Pd of the surface; 1 of its Cl is bonded to 1 Pd of the surface; 2 of its O are each bonded to 1 Pd of the surface.", "bond_from_its_Mo_to_Pd_ang": 2.78}, "vdW-DF2": {"lattice_longer_by_percent": 5.1, "binding": "Its Mo is bonded to 1 Pd of the surface; 1 of its Cl is bonded to 1 Pd of the surface; 2 of its O are each bonded to 1 Pd of the surface.", "bond_from_its_Mo_to_Pd_ang": 3.04}}, "orbital_levels_from_the_vacuum_eV": {"about": "An empty level within 1.2 eV of the vacuum is left out.", "r²SCAN+rVV10": {"free_adsorbate": {"highest_filled": -8.68, "lowest_empty": -4.51}}}, "runs_below": "They are those on the slab with its adsorbate, and any that ran out of memory. The references' had like inputs, and are left out with their warnings. The first steps were stopped after six on purpose, which the DFT code can call a failure.", "run_times": ["relaxations with a learned potential, and not DFT (69 atoms): 22 s on one shared H100.", "search for poses with the learned potential PET-MAD-S 1.6.0 and D3 (69 atoms): 1,235 s on 16 vCPUs (AMD EPYC).", "r²SCAN+rVV10 first steps from several poses in the DFT code, 6 runs (69 atoms): 386 to 1,158 s each on 8 vCPUs (AMD EPYC).", "r²SCAN+rVV10 relaxation, 12 runs (69 atoms): 96 to 446 s each on 8 vCPUs (AMD EPYC, Intel Xeon).", "r²SCAN+rVV10 forces at displaced structures, for vibrations, in the DFT code (69 atoms): 3,636 s on 8 vCPUs (AMD EPYC).", "run in the DFT code that needed more memory, 2 runs: 631 to 647 s each on 8 vCPUs (AMD EPYC).", "r²SCAN+rVV10 single point, 2 runs (69 atoms): 468 to 501 s each on 16 vCPUs (AMD EPYC).", "r²SCAN+rVV10 single point, 4 runs (69 atoms): 429 to 516 s each on 8 vCPUs (AMD EPYC).", "rev-vdW-DF2 relaxation, 2 runs (69 atoms): 172 to 340 s each on 8 vCPUs (AMD EPYC, Intel Xeon).", "rev-vdW-DF2 single point, 2 runs (69 atoms): 145 s each on 8 vCPUs (AMD EPYC).", "vdW-DF2 relaxation, 2 runs (69 atoms): 429 to 598 s each on 8 vCPUs (AMD EPYC).", "vdW-DF2 single point, 2 runs (69 atoms): 89 to 99 s each on 16 vCPUs (AMD EPYC)."]}